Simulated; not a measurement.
{"formula": "Y2MnSe4", "space_group": "Fd-3m", "property": "electric field gradients and quadrupole couplings", "method": {"name": "r²SCAN+rVV10", "program": "dft", "known_error": "In our tests on 74 crystals, none a known magnet or with a U, 83 quadrupole couplings lay typically 10% from the measured ones, but small ones can be far off, and in four salts with nearly degenerate d orbitals Fe's Mössbauer splittings were mostly 1.6 to 3 times too large."}, "notes": ["The gradients are for atoms at rest. Vzz is the tensor's principal value of largest size.", "The gradients are those of the magnetic state, whose order, uneven filling of the orbitals or slight distortion can give a site a gradient or an asymmetry that the structure's symmetry forbids. Where it makes a site's atoms differ, the largest is given.", "The remaining notes are on the crystal's structure and ground state.", "Without a U, the gap in r²SCAN+rVV10 of a compound with moments on an open d shell can be several times too narrow.", "r²SCAN+rVV10 can choose the wrong magnetic order, or give one to a crystal that really has none."], "structure": {"origin_choice": 2, "cell": {"a": 11.53}, "sites": [["Y", "16c", 0, 0, 0], ["Mn", "8b", 0.375, 0.375, 0.375], ["Se", "32e", 0.247, 0.247, 0.247]], "relaxed_in": "r²SCAN+rVV10", "starting_structure": "a calculated one, made by putting other elements into a structure from the Materials Project or the Crystallography Open Database and relaxing it with the learned potential PET-OMat"}, "values": {"sites": {"Y": {"Vzz_1e21_V_per_m2": 1.07, "asymmetry": 0.01}, "Mn": {"Vzz_1e21_V_per_m2": 0.0}, "Se": {"Vzz_1e21_V_per_m2": 8.33, "asymmetry": 0.0, "Vzz_axis": "along ⟨111⟩ (towards a neighbouring Mn)"}}}, "ground_state": {"method": "r²SCAN+rVV10", "program": "dft", "energy_above_hull_meV_per_atom": 20, "magnetic_order": "antiferromagnetic"}, "notes_on_the_results": {"notes": ["Among the atoms of Se, Vzz lies along 4 different directions.", "By Löwdin's projections, Se's p orbital along the axis of Vzz holds 1.59 electrons, and the two across it 1.64 each on average. These counts move charge from anions to cations, so they compare only between sites with like neighbours, and to about 0.03 electron. In our tests an imbalance of under 0.2 electron followed the gradient poorly."]}, "run_times": {"this_property": ["r²SCAN+rVV10 single point with electric field gradients (28 atoms, 64 k-points, spin-polarised): 95 s on 16 vCPUs (AMD EPYC).", "r²SCAN+rVV10 single point (28 atoms, 64 k-points, spin-polarised): 69 s on 16 vCPUs (AMD EPYC).", "Together these used 44 vCPU-minutes."]}}